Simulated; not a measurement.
{"reaction": "V(O)Me3 → V(O)Me2 + Me", "what": "Loss of Me from trimethyloxovanadium as a radical, in the gas", "ligands": {"Me": "methyl"}, "about": "Each species is calculated as one uncharged molecule in vacuum, in its lowest form found, whatever its form in a real solid, liquid or vapour. Molecules are chosen to fill series, and some have never been made.", "series": ["Loss of Me from M(O)Me3 as a radical, in the gas", "Loss of X from V(O)X3 as a radical, in the gas"], "method": {"program": "The DFT code, in Gaussian basis sets, with all electrons and scalar relativity (X2C).", "structures": "Shapes, conformers and spins were searched with the learned potential OrbMol-v2. The lowest few of each spin were then relaxed in PBE0-D3(BJ), which also gave the harmonic vibrations. That used x2c-TZVPPall on C and H, and the energies' basis on other atoms.", "energies": "Single points on those structures, each with a search for lower electronic states, in x2c-TZVPPall (quadruple zeta from K on) with added diffuse functions, and with no counterpoise correction. Open shells are unrestricted, and so is a singlet where that lowers it. Each species has the spin that is lowest in ωB97M-V, which is the main method. ωB97M(2) is a double hybrid. Its second-order term can fail badly for a partly filled d shell, above all in the first row.", "CCSD(T)": "On restricted Hartree–Fock orbitals, in x2c-TZVPPall, plus MP2's change on going to x2c-QZVPPall with added diffuse functions. Hf to Hg instead have cc-pwCVTZ-PP and cc-pwCVQZ-PP, with core potentials. The valence is correlated, with any shells just under it, and the rest is frozen. It isn't extrapolated to a complete basis.", "thermal_terms": "An ideal gas at 1 bar, of rigid rotors with PBE0-D3(BJ)'s unscaled harmonic vibrations. The entropy of modes under about 100 cm⁻¹ is damped by Grimme's formula. Only one conformer counts, so entropies and free energies of floppy molecules are rough. All the methods share these terms, and the spin–orbit shift.", "charges_and_bond_orders": "Intrinsic charges and spin populations come from the DFT code's own form of intrinsic atomic orbitals, and bond orders are Wiberg–Mayer indices in similar orbitals.", "spin_orbit_coupling": "Only degenerate radicals' first-order lowering is counted, from their PBE0 orbitals, or for a free atom from the DFT code's built-in PBE atom."}, "check_against_measurements": "On 30 measured transition metals' bond enthalpies (nearly all to F, Cl or methyl, and none of them to Zr or Hf), ωB97M-V is off by a mean of 18 kJ/mol (4.8%), and passes the marks that were set beforehand. Its changes between like molecules are 23% off, and 47 of the 49 clear ones have the right sign. The other methods' mean errors are PBE0-D3(BJ) 3.7%, r²SCAN-D4 6.2%, ωB97M(2) 5.3%, CCSD(T) 3.8% on 25. CCSD(T)'s leaves out 1 case with a free Cu atom or opposed spins, withheld by a rule made after this check showed that such values can be far off.", "check_of_the_search": "Of 139 random reactions that were searched again, with 2.5 times the effort and other random starts, 0 of 263 species and 2 of 32 saddles came out over 4 kJ/mol lower. The largest fall in a barrier was 41 kJ/mol (13%). The reaction enthalpies moved by a mean of 0.1 kJ/mol (0.04%). That leaves out 1 whose repeat hadn't ended.", "products_less_reactants": {"enthalpy_at_298_K_kJ_per_mol": {"ωB97M-V": 229.9, "PBE0-D3(BJ)": 230.1, "r²SCAN-D4": 245.3, "ωB97M(2)": 260.2, "CCSD(T)": 247.9}, "agreement": "The 5 values agree on its sign. They span 30 kJ/mol, or 13% of ωB97M-V's.", "its_parts_kJ_per_mol": {"ωB97M-V electronic energy": 241.4, "spin–orbit shift": 0.0, "PBE0-D3(BJ) zero-point energy": -15.4, "heating to 298 K": 3.9}, "PBE0-D3(BJ)_entropy_at_298_K_J_per_mol_K": 160, "ωB97M-V_Gibbs_energy_at_1_bar_kJ_per_mol": {"298 K": 182, "500 K": 149, "700 K": 116}, "D3(BJ)_dispersion's_part_of_PBE0's_value_kJ_per_mol": 8.3}, "the_broken_bond_in_PBE0-D3(BJ)": {"ligand": "Me", "distances_Å": {"V–C": 2.003}, "bond_order": 0.88, "relaxed_force_constant_N_per_m": 219, "ligand's_intrinsic_charge_e": -0.3, "ligand's_Bader_charge_e": -0.38, "electronic_energy_to_part_the_unrelaxed_fragments_kJ_per_mol": 275, "their_relaxation_afterwards_kJ_per_mol": {"the rest": -4, "the ligand": -29}}, "ceilings_on_the_rate": {"method": "A rough ceiling, as no path was searched: the equilibrium constant, times the rate at which the two products would rejoin if every collision of hard spheres 5 Å across did so, and at most kT/h. A barrier to rejoining, a change of spin or the need to line up makes the real rate lower, perhaps by powers of ten. It's the forward rate alone, in the high-pressure limit, so a small molecule at a reactor's pressure can be far slower, and a surface far faster. The rates aren't checked against measurements, and an error of 10 kJ/mol changes one 8-fold at 300 °C. The methods share their entropies, whose error can be tenfold too, and isn't in the spread.", "200 °C": {"log10_of_the_rate_per_s": {"ωB97M-V": -6.9, "PBE0-D3(BJ)": -6.9, "r²SCAN-D4": -8.6, "ωB97M(2)": -10.2, "CCSD(T)": -8.9}, "spread_across_methods_in_powers_of_ten": 3.3, "in_ωB97M-V": {"set_by": "the products' parting", "ΔH_kJ_per_mol": 229, "log10_of_the_prefactor_of_exp(−ΔH/RT)_per_s": 18.4}}, "300 °C": {"log10_of_the_rate_per_s": {"ωB97M-V": -2.5, "PBE0-D3(BJ)": -2.5, "r²SCAN-D4": -3.9, "ωB97M(2)": -5.2, "CCSD(T)": -4.1}, "spread_across_methods_in_powers_of_ten": 2.8, "in_ωB97M-V": {"set_by": "the products' parting", "ΔH_kJ_per_mol": 229, "log10_of_the_prefactor_of_exp(−ΔH/RT)_per_s": 18.4}}, "400 °C": {"log10_of_the_rate_per_s": {"ωB97M-V": 0.6, "PBE0-D3(BJ)": 0.6, "r²SCAN-D4": -0.6, "ωB97M(2)": -1.7, "CCSD(T)": -0.8}, "spread_across_methods_in_powers_of_ten": 2.3, "in_ωB97M-V": {"set_by": "the products' parting", "ΔH_kJ_per_mol": 228, "log10_of_the_prefactor_of_exp(−ΔH/RT)_per_s": 18.3}}}, "species": [{"species": "V(O)Me3", "name": "trimethyloxovanadium", "formula": "C3H9OV", "spin": "singlet", "starts_relaxed": {"by the learned potential": 16, "by DFT, until clearly higher": 1}, "in_PBE0-D3(BJ)": {"bonds_to_the_centre": [{"ligand": "O", "count": 1, "distances_Å": {"V–O": 1.554}, "bond_order": 2.11, "relaxed_force_constant_N_per_m": 891, "ligand's_intrinsic_charge_e": -0.47}, {"ligand": "Me", "count": 3, "distances_Å": {"V–C": 2.003}, "bond_order": 0.88, "relaxed_force_constant_N_per_m": 219, "ligand's_intrinsic_charge_e": -0.3}], "angles_degrees": {"C–V–C": [111], "C–V–O": [107, 108]}, "centre's_charge_e": {"intrinsic": 1.37, "Bader": 1.93}, "dipole_moment_D": 2.36, "highest_filled_level_eV": -8.24, "orbital_gap_eV": 6.1, "zero_point_energy_kJ_per_mol": 281.9, "entropy_at_298_K_J_per_mol_K": 385, "strongest_harmonic_infrared_bands_[cm⁻¹,km/mol]": [[569, 104], [654, 80], [1127, 166], [1178, 44], [1409, 36]], "atoms_Å": "V 0.000 0.000 0.000; O -0.886 -1.240 -0.306; C -0.340 0.531 1.901; H -1.394 0.784 2.034; H 0.284 1.402 2.126; H -0.086 -0.293 2.572; C 1.907 -0.542 -0.276; H 2.165 -1.359 0.402; H 2.058 -0.875 -1.305; H 2.540 0.327 -0.069; C -0.538 1.451 -1.270; H 0.079 2.331 -1.059; H -0.379 1.125 -2.300; H -1.594 1.696 -1.134"}}, {"species": "V(O)Me2", "name": "dimethyloxovanadium", "formula": "C2H6OV", "spin": "doublet", "⟨S²⟩_in_ωB97M-V": 0.762, "starts_relaxed": {"by the learned potential": 16, "by DFT, until clearly higher": 1}, "in_PBE0-D3(BJ)": {"bonds_to_the_centre": [{"ligand": "O", "count": 1, "distances_Å": {"V–O": 1.56}, "bond_order": 2.13, "relaxed_force_constant_N_per_m": 869, "ligand's_intrinsic_charge_e": -0.51}, {"ligand": "Me", "count": 2, "distances_Å": {"V–C": 2.023}, "bond_order": 0.84, "relaxed_force_constant_N_per_m": 197, "ligand's_intrinsic_charge_e": -0.37}], "angles_degrees": {"C–V–C": [113], "C–V–O": [110]}, "centre's_charge_e": {"intrinsic": 1.25, "Bader": 1.72}, "centre's_intrinsic_spin_population": 1.19, "dipole_moment_D": 3.06, "highest_filled_level_eV": -6.9, "orbital_gap_eV": 4.67, "zero_point_energy_kJ_per_mol": 188.3, "entropy_at_298_K_J_per_mol_K": 351, "strongest_harmonic_infrared_bands_[cm⁻¹,km/mol]": [[423, 44], [596, 40], [620, 37], [1107, 212], [1165, 31]], "atoms_Å": "V 0.000 0.000 0.000; O 0.887 -1.048 -0.741; C -1.845 -0.753 0.343; H -1.873 -1.841 0.389; H -2.273 -0.336 1.259; H -2.463 -0.430 -0.509; C 0.917 0.632 1.688; H 1.461 1.548 1.409; H 0.182 0.887 2.458; H 1.635 -0.080 2.091"}}, {"species": "Me", "name": "methyl radical", "formula": "CH3", "smiles": "[CH3]", "spin": "doublet", "⟨S²⟩_in_ωB97M-V": 0.753}], "run_times": ["search over shapes, conformers and spins, with the learned potential OrbMol-v2, 3 runs (4 to 14 atoms): 14 to 45 s each on 4 vCPUs (AMD EPYC).", "PBE0-D3(BJ) relaxations and vibrations, in the DFT code, 3 runs (4 to 14 atoms): 14 to 281 s each on 4 vCPUs (AMD EPYC, Intel Xeon).", "single points in four functionals, with PBE0's charges and bond orders, in the DFT code, 3 runs (4 to 14 atoms): 15 to 136 s each on 4 vCPUs (AMD EPYC).", "CCSD(T) in a triple-zeta basis, and MP2 in a quadruple-zeta one, in the DFT code (14 atoms): 77 s on 16 vCPUs (AMD EPYC).", "CCSD(T) in a triple-zeta basis, and MP2 in a quadruple-zeta one, in the DFT code (10 atoms): 401 s on 8 vCPUs (AMD EPYC).", "CCSD(T) in a triple-zeta basis, and MP2 in a quadruple-zeta one, in the DFT code (4 atoms): 4 s on 4 vCPUs (AMD EPYC).", "PBE0-D3(BJ) single points of the two unrelaxed fragments, in the DFT code (10 atoms): 13 s on 4 vCPUs (AMD EPYC)."]}